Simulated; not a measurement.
{"formula": "Ta3Nb4In", "space_group": "P4/mmm", "property": "orbital make-up of the electronic states", "method": {"name": "r²SCAN, with Löwdin's projections of the states", "program": "our DFT code", "known_error": "In our tests on 61 crystals, our DFT code and VASP agreed within 0.05 eV on a centre and 1 point on a share nine times in ten, but another choice of orbitals often changes a share by 10 to 60% of itself, and typically moves a centre by 0.1 eV, or by 0.3 for an early metal's d and 0.7 for a metal's p."}, "notes": ["Our DFT code projects the states on free atoms' orbitals, made orthogonal by Löwdin's method, and our own script averages over energy, so counts and shares are approximate.", "A shell's centre is the mean energy of the middle 80% of its filled states, over all its element's atoms, and its marks are the means around their 10% and 90% points. Its count includes its share of the bonds, so a formally empty shell has one too.", "Energies are from the Fermi level, and states are counted down to −17 eV. A shell may have gaps between its marks, so its centre is a mean and needn't be a level. Weight in a distant band can pull a mark far out, and the centre too.", "Densities of states are of both spins, and are converged to about 5%, except beside narrow peaks and in dips. Those at the Fermi level are averaged over about 0.1 eV, so beside a steep edge they take in its tail.", "The rest of the states lies in shells that aren't named, such as most elements' outer s, or in no orbital, as between the atoms. Most metals' empty p shells aren't projected on, so their neighbours' counts and shares take in part of that weight.", "These states are calculated without spin–orbit coupling, which would split In 5p and Ta 5d."], "structure": {"cell": {"a": 4.705, "c": 6.658}, "sites": [["Ta", "1a", 0, 0, 0], ["Ta", "1b", 0, 0, 0.5], ["Ta", "1c", 0.5, 0.5, 0], ["Nb", "4i", 0, 0.5, 0.239], ["In", "1d", 0.5, 0.5, 0.5]], "relaxed_in": "r²SCAN", "starting_structure": "a calculated one from the Alexandria database"}, "values": {"filled_shells": {"Ta 5d": {"electrons_per_atom": 4.0, "centre_eV": -1.68, "lower_mark_eV": -3.5, "upper_mark_eV": -0.4}, "Nb 4d": {"electrons_per_atom": 4.3, "centre_eV": -1.79, "lower_mark_eV": -3.8, "upper_mark_eV": -0.3}, "In 5s": {"electrons_per_atom": 1.0, "centre_eV": -6.56, "lower_mark_eV": -7.6, "upper_mark_eV": -3.5}, "In 5p": {"electrons_per_atom": 2.4, "centre_eV": -2.7, "lower_mark_eV": -4.8, "upper_mark_eV": -0.6}}, "states_at_the_fermi_level_per_eV_per_atom": 1.01, "mean_states_per_eV_per_atom_in_ranges_from_the_fermi_level": {"−1.5 to 0 eV": 1.31, "−0.3 to 0 eV": 1.25, "0 to 0.3 eV": 0.95, "0 to 1.5 eV": 0.72}, "shares_at_the_fermi_level_percent": {"Nb 4d": 51, "Ta 5d": 32, "In 5p": 5, "In 5s": 1, "the rest": 12}, "states_at_the_fermi_level_per_eV_per_atom_of_its_element": {"Ta 5d": 0.86, "Nb 4d": 1.03, "In 5s": 0.079, "In 5p": 0.39}}, "ground_state": {"method": "r²SCAN", "program": "our DFT code", "energy_above_hull_meV_per_atom": 66, "magnetic_order": "none"}, "notes_on_the_results": {"notes": ["Within 1.5 eV of the Fermi level the density of states, per eV and atom and averaged over about 0.1 eV, is highest (1.56) at −1.40 eV. It stays above half of that from −2.38 to +0.33 eV, which reaches beyond those 1.5 eV. Within 1.5 eV of the Fermi level it is lowest (0.54) at +0.60 eV."]}, "run_times": {"this_property": ["Our DFT code, r²SCAN single point with density of states (8 atoms, 384 k-points, 1,960-point k-mesh for the density of states): 19 s on 16 vCPUs (AMD EPYC)."]}}